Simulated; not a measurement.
{"formula": "NaPrO2", "space_group": "I4_1/amd", "property": "point defect", "of": {"defect": "Cl on O's site"}, "method": {"name": "HSE06 supercell at one k-point, with the atoms held where r²SCAN left them after a search in PBEsol, and corrected for its size", "program": "VASP 6.6.1, with our DFT code for the band gap and the permittivities, and pydefect 0.10.1 for the correction"}, "notes": ["Charges from +1 to −1 were calculated, in a supercell of 64 atoms whose images lie 9.6 Å apart. There, at one mean-value k-point, away from Γ, VASP relaxed ten defect structures with PBEsol, and then, with r²SCAN, the best at each charge that the defect held. A relaxation stops, often at its first step in the second functional, once it is predicted to gain under 4 meV more in the first or 8 meV in the second, and that gain is counted. One that runs out of steps may have up to 50 meV left. The size correction (after Kumagai and Oba) uses a static permittivity of 14 to 27 by axis.", "Only the nearest neighbours are listed, so longer bonds may be left out.", "The remaining notes are on the crystal's structure and ground state.", "Pr is calculated as trivalent, with its 4f electrons held in the core, so their moment and levels are left out. Its PAW file is pslibrary's, regenerated with an added f projector that was set by agreement with VASP.", "Pr's filled 4f level can really lie above the anions' bands, and narrow the gap greatly.", "The gap in r²SCAN is usually too narrow, unless a real 4f level lies inside it."], "caution": "Some of these results are doubtful; see the notes after them.", "structure": {"origin_choice": 2, "cell": {"a": 4.784, "c": 11.135}, "sites": [["Na", "4a", 0, 0.75, 0.125], ["Pr", "4b", 0, 0.25, 0.375], ["O", "8e", 0, 0.25, 0.156]], "relaxed_in": "r²SCAN", "starting_structure": "a calculated one from the Materials Project"}, "values": {"host_band_gap_eV": 4.74, "stable_charges": [1, 0], "further_charges_may_be_stable": true, "transition_levels": [{"charges": "+1/0", "above_valence_band_eV": null, "below_conduction_band_eV": null}]}, "ground_state": {"method": "r²SCAN", "program": "our DFT code", "energy_above_hull_meV_per_atom": 0, "magnetic_order_without_4f_moments": "none"}, "notes_on_the_results": {"notes": ["VASP then ran HSE06 on three of the defect's structures and on the perfect cell, with the atoms held. Those are the states that were stable in r²SCAN or might become so, and the hybrid hasn't tested any other charge. The valence-band top is the perfect cell's highest level, moved by r²SCAN's step from its k-point to the true top, and the gap of 4.7 eV is HSE06's by our DFT code. The 4f electrons of Pr are held in the core, so any band edge, level or trapping that they would bring is left out.", "As the Fermi level rises through the gap, the defect's charge goes from +1 to 0. (+1/0) isn't settled: at a charge of 0, the study in r²SCAN, with self-interaction taken out, traps its electron, and the hybrid binds it less than that study does, and by under 0.6 eV if at all, on a structure from that study. It isn't known whether the defect can turn negative.", "Counting from the valence-band top, the study from r²SCAN's energies, in the same gap, has (+1/0) at 4.19 eV. That study's energy at a charge of 0 isn't plain r²SCAN's, whose self-interaction tends to spread a carrier. The trapped electron's energy is taken from its orbital, as calculated in the same structure without that carrier. Not all of that study's levels are settled.", "At a charge of +1, it has 3 Na at 2.60 to 2.85 Å and 3 Pr at 2.67 to 2.97 Å, where O had 2 Na at 2.42 Å and 3 Pr at 2.42 Å, and lies 0.4 Å off the site.", "With self-interaction taken out, the study in r²SCAN traps an electron 0.54 eV from the conduction-band bottom, at a charge of 0. Methods can differ by half an eV or more on such a carrier, even on one structure.", "At a charge of −1 the extra electrons spread widely from each of the search's usual starting structures that settled in PBEsol, whose conduction band lies too low. So three distorted starting structures were relaxed again at a k-point where that band lies 0.91 eV higher. The lowest structure that kept those electrons localised was relaxed in r²SCAN at the usual k-point, and kept them there too.", "These further numbers aren't settled. A state at a charge of 0 isn't counted, since a carrier is bound less than in r²SCAN with its self-interaction taken out. If it is counted, then by HSE06's own states, at +1 and 0, (+1/0) lies 0.04 eV inside the conduction band.", "No starting structure put a second electron into the first one's distortion, so a state with two may lie lower than any here, which would deepen its level or add one.", "HSE06 often makes so wide a gap too narrow, by a few tenths of an eV or, in the widest, by over 2 eV, so levels may lie further from one edge or both than is given, and one just inside the true gap may be missed.", "The remaining notes are on the crystal's structure and ground state.", "Learned potentials relaxed some other structures of this formula and put them higher, and DFT didn't calculate them, so one may still be lower."], "on_the_method": {"known_error": "Twenty donors' levels were 0.13 eV from measured ones on average, but the eight deeper than 0.1 eV were 0.3 off and the worst 1.2."}}, "run_times": {"this_property": ["Our DFT code, r²SCAN single point (8 atoms, 75 k-points): 6 s on 4 vCPUs (Intel Xeon).", "Our DFT code, HSE06 single point with band energies (8 atoms, 75 k-points, bands at 2 k-points): 24 s on 16 vCPUs (AMD EPYC).", "Our DFT code, r²SCAN single point with band energies (8 atoms, 147 k-points, bands at 4 k-points): 8 s on 4 vCPUs (Intel Xeon).", "Our DFT code, r²SCAN DFPT Γ-point phonons, permittivity and Born charges with their ground state (8 atoms, 75 k-points, 144-point k-mesh for the field's response in a reduced basis, 384-point k-mesh for the sum of the electric susceptibility): 3.3 min on 4 vCPUs (AMD EPYC).", "pydefect, finite-size charge corrections, 15 runs: 2 to 4 s each on 4 vCPUs, summing to 39 s.", "Its runs, timed or not, include those on the perfect crystal, and the semilocal search for the defect's structures."]}}